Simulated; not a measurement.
{"formula": "Cs3BeBr5", "space_group": "I4/mcm", "property": "band gap under pressure", "method": {"name": "r²SCAN+rVV10, from cells of slightly less and more volume with the shape and atoms relaxed, at 0 K", "program": "dft", "known_error": "In our tests of r²SCAN on nine mostly stiff crystals without moments, the gap's dE/d ln V was on average 1.0 eV from the measured one and its dE/dP 7 meV per GPa, though a soft crystal's error per GPa can be many times that."}, "notes": ["The remaining notes are on the crystal's structure and ground state.", "The gap of a halide in r²SCAN+rVV10 is typically 25 to 35% too narrow, by our tests."], "values": {"gap_slope_with_pressure_meV_per_GPa": 212, "gap_slope_with_log_volume_eV": -3.23, "least_direct_gap_slope_with_log_volume_eV": -3.05, "hydrostatic_bulk_modulus_GPa": 15.2}, "structure": {"cell": {"a": 9.483, "c": 14.506}, "sites": [["Cs", "4a", 0, 0, 0.25], ["Cs", "8h", 0.1638, 0.6638, 0], ["Be", "4b", 0, 0.5, 0.25], ["Br", "4c", 0, 0, 0], ["Br", "16l", 0.134, 0.634, 0.337]], "relaxed_in": "r²SCAN+rVV10", "starting_structure": "a calculated one from the Alexandria database"}, "ground_state": {"method": "r²SCAN+rVV10", "program": "dft", "energy_above_hull_meV_per_atom": 3, "band_gap_eV": 5.15, "magnetic_order": "none"}, "notes_on_the_results": {"notes": ["With 2% less and more volume (steps of 0.02 in ln V), and the shape and atoms relaxed, the pressure changes by +0.32 and −0.29 GPa, which is a bulk modulus of 15.2 GPa. Each 1% of volume changes a by 0.39% and c by 0.22%.", "The r²SCAN+rVV10 gap changes by +66 meV when squeezed and by −63 meV when stretched, so dE/d ln V is −3.23 eV and dE/dP is 212.3 meV per GPa.", "The least direct gap changes by +62 meV when squeezed and by −60 meV when stretched, so its dE/d ln V is −3.05 eV and its dE/dP is 200.7 meV per GPa."]}, "run_times": {"this_property": ["r²SCAN+rVV10 relaxation in a fixed cell, 5 runs (18 atoms, 75 k-points): from 9 s (1 step) to 17 s (3 steps) on 16 vCPUs (Intel Xeon), summing to 64 s.", "r²SCAN+rVV10 single point with band energies, 3 runs (18 atoms, 16 k-points, bands at 26 k-points): 9 to 18 s each on 16 vCPUs (Intel Xeon), summing to 41 s.", "Together these used 28 vCPU-minutes."]}}